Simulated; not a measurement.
{"formula": "BaFeRhO6", "space_group": "P312", "property": "lattice thermal conductivity", "of": {"temperature_K": 300}, "method": {"name": "the phonons' Boltzmann equation with three-phonon, four-phonon and isotope scattering but none by spins, and wave-like tunnelling between branches, on forces from r²SCAN+U", "program": "The DFT code, phono3py 4.13 and FourPhonon 1.3, with our own scripts for the force constants", "known_error": "In our test of r²SCAN near 300 K on 44 crystals that are bonded in three dimensions, it lay typically 13% above single crystals' measured values and 50% above polycrystals', and one in ten was off by a factor of 2. None of those was a metal or a magnet, or held hydrogen."}, "notes": ["The crystal is taken as perfectly ordered, and any mixing of its elements on one kind of site, as in a solid solution, would usually lower the conductivity, and greatly if their masses differ widely.", "The conductivity is a mean over directions, for the perfect lattice as it is at 0 K, whether or not that survives to this temperature.", "The force constants were fitted to the forces in 78 randomly displaced supercells, with Born charges found by perturbation theory with PBEsol+U, on the crystal as relaxed in that, with a U of 3.5 eV on Fe and 3.5 eV on Rh.", "The forces are those of the antiferromagnetic state that was calculated, at 0 K. Heat that the spins carry is left out, and so is their scattering of phonons. That scattering would lower the lattice's part, above all where the spins are disordered. In our test at 300 K, MnF₂, MnO and MnTe, and NiO and Fe₂O₃ with a U, came out at 0.7 to 1.4 times their measured conductivities, but Cr₂O₃ at 3.4 times.", "The strongest bonds set the cubic forces' share, which says little of a loosely held atom.", "The carriers' medians are weighted by the heat that each mode carries, and that of the free path needn't be the product of the other two. These medians follow whichever modes still carry the heat, so more scattering can raise them.", "The carriers' speed along a direction is only its part that way, and the figures that name no direction are of the mean.", "Branches are counted from the lowest at each wavevector.", "The phonons' mesh has 1,089 wavevectors, and a listed mode's share of the heat is that of all its equivalent wavevectors together. The modes nearest Γ also stand for the longer waves that the mesh misses, so their shares, and those of the lowest frequencies, depend on the mesh.", "Tunnelling between branches is in the conductivity, and is left out of the shares of the heat and of the medians.", "The heat capacity and the diffusivity too are the vibrations' alone.", "Wavevectors q are in the reciprocal axes of the conventional cell.", "The remaining notes are on the crystal's structure and ground state.", "r²SCAN+U can choose the wrong magnetic order, or give one to a crystal that really has none."], "caution": "Some of these results are doubtful; see the notes after them.", "values": {"conductivity_W_per_m_K": 5.7, "conductivity_by_axis_W_per_m_K": {"a": 7.0, "b": 7.0, "c": 3.1}, "isotopically_pure_conductivity_W_per_m_K": 5.7, "conductivity_in_100_nm_grains_W_per_m_K": 4.4, "conductivity_by_axis_within_one_100_nm_grain_W_per_m_K": {"a": 5.6, "b": 5.6, "c": 2.2}, "frequency_below_which_heat_is_carried_in_100_nm_grains_cm-1": {"50%": 74, "90%": 268}, "percent_of_heat_by_the_lowest_three_branches_in_100_nm_grains": 58, "lattice_thermal_diffusivity_mm2_per_s": 2.5, "isochoric_heat_capacity_MJ_per_m3_K": 2.25, "heat_carriers": {"median_free_path_nm": 18, "median_speed_km_per_s": 2.7, "median_lifetime_ps": 8.2, "percent_of_heat_capacity_that_carries_half_the_heat": 3.2}, "heat_carriers_along_the_best_direction": {"median_speed_km_per_s": 2.1, "median_lifetime_ps": 7.2, "percent_of_heat_capacity_that_carries_half_the_heat": 2.3}, "heat_carriers_along_the_worst_direction": {"median_speed_km_per_s": 1.8, "median_lifetime_ps": 13, "percent_of_heat_capacity_that_carries_half_the_heat": 0.55}, "frequency_below_which_heat_is_carried_cm-1": {"50%": 64, "90%": 252}, "percent_of_heat_by_frequency_cm-1": {"0 to 50": 34, "50 to 100": 36, "100 to 150": 9, "150 to 200": 10, "200 to 250": 2, "250 to 300": 6, "over 300": 4}, "percent_of_heat_by_branch": {"1": 22, "2": 22, "3": 22, "4": 3, "5": 3, "6": 10, "7 to 27": 18}, "modes_that_carry_the_most_heat": [{"branch": 3, "at": "q = (1/11, 0, 0)", "equivalent_wavevectors": 6, "frequency_cm-1": 41, "speed_km_per_s": 5.6, "lifetime_ps": 34, "percent_of_heat": 6.2}, {"branch": 3, "at": "q = (1/11, 0, 1/9)", "equivalent_wavevectors": 12, "frequency_cm-1": 49, "speed_km_per_s": 5.2, "lifetime_ps": 13, "percent_of_heat": 3.6}, {"branch": 2, "at": "q = (1/11, 0, 1/9)", "equivalent_wavevectors": 12, "frequency_cm-1": 28, "speed_km_per_s": 2.8, "lifetime_ps": 37, "percent_of_heat": 3.0}, {"branch": 1, "at": "q = (1/11, 0, 1/9)", "equivalent_wavevectors": 12, "frequency_cm-1": 24, "speed_km_per_s": 3.4, "lifetime_ps": 22, "percent_of_heat": 2.6}, {"branch": 3, "at": "q = (0, 0, 1/9)", "equivalent_wavevectors": 2, "frequency_cm-1": 30, "speed_km_per_s": 4.4, "lifetime_ps": 47, "percent_of_heat": 1.9}, {"branch": 3, "at": "q = (1/11, 0, 2/9)", "equivalent_wavevectors": 12, "frequency_cm-1": 65, "speed_km_per_s": 3.8, "lifetime_ps": 11, "percent_of_heat": 1.2}, {"branch": 2, "at": "q = (1/11, 0, 2/9)", "equivalent_wavevectors": 12, "frequency_cm-1": 45, "speed_km_per_s": 2.8, "lifetime_ps": 19, "percent_of_heat": 1.1}, {"branch": 2, "at": "q = (2/11, 0, 1/9)", "equivalent_wavevectors": 12, "frequency_cm-1": 45, "speed_km_per_s": 3.0, "lifetime_ps": 14, "percent_of_heat": 1.0}], "heat_capacity_weighted_anharmonic_linewidth_percent_of_frequency": 1.5, "cubic_forces_at_classical_thermal_displacements_percent_of_harmonic": 16, "four_phonon_percent_of_heat_carrying_phonons_scattering": 7, "tunnelling_percent_of_conductivity": 4}, "structure": {"cell": {"a": 5.095, "c": 5.671}, "sites": [["Ba", "1a", 0, 0, 0], ["Fe", "1d", "1/3", "2/3", 0.5], ["Rh", "1f", "2/3", "1/3", 0.5], ["O", "6l", 0.0119, 0.3965, 0.6872]], "relaxed_in": "r²SCAN+U (U = 2.5 eV on Fe)", "starting_structure": "a calculated one from the Alexandria database"}, "ground_state": {"method": "r²SCAN+U", "program": "dft", "energy_above_hull_meV_per_atom": 84, "magnetic_order": "antiferromagnetic"}, "notes_on_the_results": {"notes": ["The conductivity would be 8% higher without four-phonon scattering, and unchanged in the relaxation-time approximation.", "Our own correction for the longest sound waves, which phono3py's mesh samples poorly, gives 8% of the conductivity.", "The grains' walls are taken to scatter every phonon. The conductivity in grains includes 0.21 W/(m K) of tunnelling, which was calculated again with the walls' scattering added to the modes' widths. The values by axis within one grain include tunnelling.", "Tunnelling isn't calculated again for the mean values without four-phonon scattering and with one isotope of each element, but is held at 0.20 W/(m K).", "By the fitted force constants, the lowest optical mode at Γ is 92 cm⁻¹, moving the atoms mostly perpendicular to c, with 65% of its kinetic energy on Ba, 14% on Rh and 14% on O; and the lowest mode of the waves that double the cell, at L, is 37 cm⁻¹, moving the atoms mostly perpendicular to c, with 38% of its kinetic energy on Ba, 31% on O, 21% on Rh and 11% on Fe. Under 40 cm⁻¹ the fit can be off by tens of cm⁻¹, and can hide a weak instability. A mode can be low because its atoms are heavy, so these shares needn't show which atom is held most loosely.", "A separate calculation of its harmonic spectrum, by frozen waves, found no imaginary mode at its own wavevectors.", "The remaining notes are on the crystal's structure and ground state.", "The crystal's relaxation began in space group C2 with 9 atoms in the primitive cell, and ended within 0.03 Å of the higher symmetry of space group P312.", "The crystal has moments on Rh, which has no U, and in our tests on such compounds the gap in r²SCAN+U was typically a third of HSE06's.", "The ground state leaves out spin–orbit coupling, which is strong on Rh, and can change or remove the moments, and with them the order and any gap."]}, "run_times": {"this_property": ["Drawing of randomly displaced supercells: 1 s on 4 vCPUs (AMD EPYC).", "r²SCAN+U single point, 82 runs (spin-polarised): from 14 s (54 atoms, 2×2×2 k-mesh) to 1.7 min (90 atoms, 2×2×2 k-mesh) on 16 vCPUs (AMD EPYC), summing to 62 min.", "PBEsol+U single point, 4 runs (18 atoms, spin-polarised): from 11 s (24 k-points, light settings) to 20 s (42 k-points) on 4 vCPUs (AMD EPYC), summing to 61 s.", "PBEsol+U single point (18 atoms, 192 k-points, spin-polarised): 18 s on 16 vCPUs (AMD EPYC).", "PBEsol+U search for the lowest filling of the orbitals, 2 runs (18 atoms, 12 k-points, spin-polarised, light settings): 11 to 23 s each on 4 vCPUs (AMD EPYC).", "PBEsol+U relaxation, 2 runs (18 atoms, spin-polarised): 19 s (108 k-points, 6 steps) and 19 s (144 k-points, 2 steps) on 16 vCPUs (AMD EPYC).", "PBEsol+U single point with band energies, 2 runs (18 atoms, 144 k-points, spin-polarised): 20 s (bands at 17 k-points) and 55 s (bands at 151 k-points) on 16 vCPUs (AMD EPYC).", "PBEsol+U DFPT permittivity and Born charges with their ground state (18 atoms, 144 k-points, further k-points of its own for the field's response, spin-polarised): 91 s on 16 vCPUs (AMD EPYC).", "phono3py and FourPhonon, phonon Boltzmann transport with three-phonon scattering and randomly sampled four-phonon processes, after a fit of force constants to given forces (9 atoms, 1,089 three-phonon q-points): 4.6 min on 16 vCPUs (AMD EPYC).", "Together these used 19 vCPU-hours."]}}